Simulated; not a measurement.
{"subject": "A step of wet etching: the In–O bond of In(OH)₂(H₂O)–OZn(OH)(H₂O)₂, attacked in water by H₂O₂, keeping its O–O bond, with 3 further water molecules", "context": "The cluster is a free molecule that stands for one site of an oxide of In, Ga, Zn or Sn, such as IGZO or ITO, with no lattice to hold it. A metal starts with at most four neighbours here, fewer than it has in many solids, and so may react far more easily than its film. Its levels include its uptake of water, which is taken to be fast, so they aren't like for like with a nonmetal's. It can take up only the case's own few waters, which it shares with any second metal, so it may still have too few. The etchant is met in peroxide baths. Clusters and etchants are crossed systematically, so this needn't be a workable etch, and one step's rate isn't a film's etch rate.", "cluster_smiles": "[OH][Zn](<-[OH2])(<-[OH2])[O:2][In:1]([OH])([OH])<-[OH2]", "etchant_smiles": "[OH:3]O", "numbered_atoms": "1 is the centre, 2 leaves it, and 3 or an atom like it attacks. Protons on N, O, S and halogens are free to move, so the names are of the starting forms.", "total_charge": 0, "method": {"search": "A learned potential (OrbMol-v2), with a correction for the solvent that we fitted to DFT, searched at random for the complexes, intermediates and saddles, with protons passing directly or by way of the other molecules. It kept only paths on which the named etchant breaks the named bond, though a water may bind the centre too, and which leave the cluster's other bonds whole. So an attack by another of the molecules, on another bond or on a capping group may be faster. It also left out structures with a further bridge to a metal, which can be much lower. Most of that search ran on a quicker network that we taught to copy the potential, which then refined the lowest. A second search tried more of the waters on each metal, and other ways of sharing them and their protons, at the minima and saddles of the likelier paths, and a third did so again at those that then seemed to decide the barrier. DFT converged those that seemed clearly lower, and ωB97M-V chose among them. B3LYP-D4 binds each of a metal's ligands about 10 kJ/mol more weakly than ωB97M-V. That, and its liking for H₃O⁺, were then allowed for in choosing those forms, the paths and the side wells. All structures are closed shells, so no path by way of radicals, or of the solid's own electrons and holes, was searched.", "structures_and_vibrations": "B3LYP-D4 in PySCF, in a C-PCM continuum of water with SMD's radii (but at least 2 Å for metals), then converged the lowest candidates, followed each saddle downhill to both its ends by relaxations in short steps, and gave the vibrations, by differences of its forces. Its basis is def2-SVP on H to F, and def2-TZVP on heavier atoms without the main groups' f functions, with diffuse functions on N, chalcogens and halogens. Every structure, vibration and energy here is from DFT or beyond. ", "energies": "Final energies are single points by PySCF, in the def2-TZVPD basis with density fitting, in SMD's continuum of water at 25 °C, with SMD18's radii for Br and I and at least 2 Å for each metal. Elements past Kr have def2's scalar-relativistic core potentials, and there is no other relativity, no spin–orbit coupling and no counterpoise correction. The second continuum is C-PCM, with 1.2 times the van der Waals radii (1.32 Å for H, and at least 2.4 Å for metals) and no surface tensions. The values in a vacuum are on the same structures. There most ions with two or more negative charges don't bind their last electrons, which only the basis holds in. CCSD(T) is a composite estimate of its basis limit in a vacuum, with ωB97M-V's solvation energy added: Hartree–Fock in quadruple zeta, MP2's correlation extrapolated from triple and quadruple zeta (both by PySCF), and Psi4's DLPNO-CCSD(T) less its local MP2 in triple zeta, with its normal cut-offs, but for a tight one on pairs and looser ones on triples. The bases are jun-cc-pV(n+d)Z for H, B to F and Al to Cl, cc-pwCVnZ for the d block, and aug-cc-pwCVnZ less its highest diffuse shell for the heavier p block, with core potentials from Cu on. The d block's outer cores and the heavier p block's d shells are correlated, and other cores are frozen. On 14 small reactions of ours, the local approximation was 0.014 eV (0.6% of their mean size) from canonical CCSD(T) on average, and at most 0.04 eV (3%), and bound every complex a little too weakly.", "charges_and_bond_orders": "Charges, Wiberg's bond orders (both in intrinsic atomic orbitals) and frontier levels are ωB97M-V's in SMD. Atoms are numbered by their lines in that point's own structure, and angles are in degrees.", "free_energies": "A free energy adds to each method's energy the zero-point and thermal terms of a rigid rotor and harmonic oscillator, with Grimme's free-rotor entropy for soft modes, at 1 mol/L. Each state is the lowest arrangement that was found for it, with no symmetry number or entropy of conformers, so values are for one bond. Changes of conformer and of hydrogen bonds, the moves of protons away from an intermediate's centre or within the reactants' and products' complexes, and a metal's uptake of water are all taken to be fast.", "barriers_and_rates": "The barrier is the largest rise in free energy along the path, from the separate reactants, their complex, or any intermediate that is reached before that rise's top. B3LYP-D4, with estimated thermal terms, judges which minima off the path are so reached. But where such a minimum seemed deep enough to raise the barrier, and its way in lay within about 30 kJ/mol of that top, ωB97M-V at 25 °C settles it for all methods. Every method's barrier is along the path that is lowest by ωB97M-V, which needn't be its own lowest. Rates are Eyring's, with no tunnelling or recrossing. The continuum is that of pure water at 25 °C at every temperature, which is a rough stand-in for a hot or concentrated bath, and its own entropy is counted in the energy. Bringing molecules together costs a gas's entropy here, so a barrier from the separate reactants probably grows too fast with temperature, by roughly 15 kJ/mol in 100 K, and these rates give no reliable activation energy."}, "known_errors": "These calculations missed their check against measurements, in every method. On 31 measured rates of molecules in water, ωB97M-V's barriers are 13 kJ/mol (17%) off on average, which is over a hundredfold in rate. It orders 49 of 53 clearly different pairs of molecules' rates rightly, but its differences are about as far off as the measured ones are large. Against 19 etch rates of Si, Ge and their compounds, each taken as one site's barrier, it's 27 kJ/mol (30%) off, and orders only 16 of 21 clear pairs rightly, so it doesn't predict selectivities. Its 22 activation energies are 30 kJ/mol (51%) too low on average. No molecule tested an oxidation, fluoride's attack on Si, or any bond of Si or Ge but Si–O, and nothing tested HfO₂, ZrO₂, a low-k film or any III–V compound but AlN. For metals, ωB97M-V's barriers are 15 kJ/mol (29%) too low on average for eight exchanges on dissolved Al and Ga. Against nine etch rates of metals' oxides they are 44 (54%) too low, and order only 8 of 14 clear pairs rightly. In our own tests, three new searches in place of the one, with an earlier and less thorough way of following them up, moved 102 barriers by 4 kJ/mol (6%) on average, 13 of them by over 10, and by at most 26. Converging and vibrating the structures again in a triple-zeta basis on every atom moved 21 smaller cases' barriers by 1.2 kJ/mol (1.4%) on average, and by at most 4. The forces leave out the grid's response. Adding it, on a finer grid, moved 34 structures' free energies by 0.3 kJ/mol on average (0.4% of a typical barrier), and by at most 3.", "separate_reactants": {"about": "The zero of every level is the cluster alone at 1 mol/L, and the etchant together with its waters at 1 mol/L, each in the continuum. The cluster's form has OH(In) and OH(In)(Zn) in place of the named form's O(In)(Zn) and OH₂(In), since none was found that is clearly lower by ωB97M-V. Its metal has taken up no more water there, so the other levels include any that it then binds.", "cluster": {"centre": "In6", "centre's_charge": 1.64, "centre's_neighbours": [{"atoms": "In6–O5", "group": "OH(Zn), which leaves", "length_ang": 2.133, "bond_order": 0.43, "charge": -1.03, "hydrogen_bonds_accepted": 0}, {"atoms": "In6–O7", "group": "OH", "length_ang": 2.042, "bond_order": 0.64, "charge": -0.98, "hydrogen_bonds_accepted": 0, "angle_from_the_leaving_atom": 115}, {"atoms": "In6–O8", "group": "OH", "length_ang": 2.083, "bond_order": 0.52, "charge": -0.94, "hydrogen_bonds_accepted": 1, "angle_from_the_leaving_atom": 101}, {"atoms": "In6–O9", "group": "OH", "length_ang": 2.084, "bond_order": 0.51, "charge": -0.94, "hydrogen_bonds_accepted": 1, "angle_from_the_leaving_atom": 93}], "highest_filled_eV": -10.295, "lowest_empty_eV": 0.027}, "etchant_with_its_waters": {"molecules": "H₂O₂ + 3 H₂O", "highest_filled_eV": -10.452}}, "mechanism": "binding first: the metal takes a new group, beside its waters or in place of one, and the bond breaks afterwards", "lowest_path_found": [{"point": "the reactants' complex", "molecules": "InZnH₁₃O₉ + H₂O₂ + H₂O", "free_energy_at_25_C_kJ_per_mol": {"ωB97M-V": -12.8, "PBE0-D3(BJ)": -8.8, "r²SCAN-D4": -30.1, "LC-ωPBE-D3(BJ)": -7.3, "ωB97M-V in C-PCM": -22.7}, "energy_without_thermal_terms_by_ωB97M-V_kJ_per_mol": -83.6, "centre": "In6", "centre's_charge": 1.55, "centre's_neighbours": [{"atoms": "In6–O5", "group": "OH(Zn), which leaves", "length_ang": 2.21, "bond_order": 0.36, "charge": -0.98, "hydrogen_bonds_accepted": 1}, {"atoms": "In6–O7", "group": "OH", "length_ang": 2.154, "bond_order": 0.41, "charge": -0.87, "hydrogen_bonds_accepted": 2, "angle_from_the_leaving_atom": 83}, {"atoms": "In6–O8", "group": "OH₂", "length_ang": 2.344, "bond_order": 0.24, "charge": -0.73, "hydrogen_bonds_accepted": 0, "angle_from_the_leaving_atom": 88}, {"atoms": "In6–O9", "group": "OH", "length_ang": 2.139, "bond_order": 0.44, "charge": -0.93, "hydrogen_bonds_accepted": 1, "angle_from_the_leaving_atom": 99}, {"atoms": "In6–O13", "group": "OH₂", "length_ang": 2.318, "bond_order": 0.26, "charge": -0.74, "hydrogen_bonds_accepted": 0, "angle_from_the_leaving_atom": 167}, {"atoms": "In6–O14", "group": "OH", "length_ang": 2.117, "bond_order": 0.49, "charge": -0.95, "hydrogen_bonds_accepted": 1, "angle_from_the_leaving_atom": 97}]}, {"point": "saddle 1", "what": "Between the two ends of its descents, In6–O10 forms.", "unstable_mode_per_cm": "76i", "that_mode_mostly_changes": ["In6–O10"], "free_energy_at_25_C_kJ_per_mol": {"ωB97M-V": -0.7, "PBE0-D3(BJ)": 1.3, "r²SCAN-D4": -14.5, "LC-ωPBE-D3(BJ)": 3.7, "ωB97M-V in C-PCM": -17.2}, "energy_without_thermal_terms_by_ωB97M-V_kJ_per_mol": -71.6, "centre": "In6", "centre's_charge": 1.55, "centre's_neighbours": [{"atoms": "In6–O5", "group": "OH(Zn), which leaves", "length_ang": 2.184, "bond_order": 0.39, "charge": -1.04, "hydrogen_bonds_accepted": 0}, {"atoms": "In6–O7", "group": "OH", "length_ang": 2.098, "bond_order": 0.5, "charge": -0.95, "hydrogen_bonds_accepted": 1, "angle_from_the_leaving_atom": 90}, {"atoms": "In6–O8", "group": "OH", "length_ang": 2.091, "bond_order": 0.51, "charge": -0.94, "hydrogen_bonds_accepted": 1, "angle_from_the_leaving_atom": 93}, {"atoms": "In6–O9", "group": "OH", "length_ang": 2.097, "bond_order": 0.49, "charge": -0.94, "hydrogen_bonds_accepted": 1, "angle_from_the_leaving_atom": 100}, {"atoms": "In6–O10", "group": "OH(O)", "length_ang": 3.016, "bond_order": 0.08, "charge": -0.46, "hydrogen_bonds_accepted": 0, "angle_from_the_leaving_atom": 80}, {"atoms": "In6–O13", "group": "OH₂", "length_ang": 2.38, "bond_order": 0.22, "charge": -0.72, "hydrogen_bonds_accepted": 0, "angle_from_the_leaving_atom": 174}]}, {"point": "intermediate 1", "what": "an intermediate with the bond whole, and a new group other than water on the metal", "molecules": "InZnH₁₅O₁₁ + H₂O", "free_energy_at_25_C_kJ_per_mol": {"ωB97M-V": -9.7, "PBE0-D3(BJ)": 2.0, "r²SCAN-D4": -27.7, "LC-ωPBE-D3(BJ)": 0.7, "ωB97M-V in C-PCM": -26.3}, "energy_without_thermal_terms_by_ωB97M-V_kJ_per_mol": -70.7, "centre": "In6", "centre's_charge": 1.52, "centre's_neighbours": [{"atoms": "In6–O5", "group": "OH(Zn), which leaves", "length_ang": 2.177, "bond_order": 0.4, "charge": -1.02, "hydrogen_bonds_accepted": 0}, {"atoms": "In6–O7", "group": "OH", "length_ang": 2.132, "bond_order": 0.45, "charge": -0.94, "hydrogen_bonds_accepted": 1, "angle_from_the_leaving_atom": 85}, {"atoms": "In6–O8", "group": "OH", "length_ang": 2.147, "bond_order": 0.44, "charge": -0.97, "hydrogen_bonds_accepted": 1, "angle_from_the_leaving_atom": 169}, {"atoms": "In6–O9", "group": "OH", "length_ang": 2.122, "bond_order": 0.47, "charge": -0.95, "hydrogen_bonds_accepted": 1, "angle_from_the_leaving_atom": 87}, {"atoms": "In6–O10", "group": "OH(O)", "length_ang": 2.38, "bond_order": 0.24, "charge": -0.45, "hydrogen_bonds_accepted": 0, "angle_from_the_leaving_atom": 91}, {"atoms": "In6–O12", "group": "OH₂", "length_ang": 2.338, "bond_order": 0.23, "charge": -0.72, "hydrogen_bonds_accepted": 0, "angle_from_the_leaving_atom": 94}]}, {"point": "saddle 2", "what": "Between the two ends of its descents, H24 moves from O10 to O4.", "unstable_mode_per_cm": "246i", "that_mode_mostly_changes": ["O4–H24", "O10–H24"], "free_energy_at_25_C_kJ_per_mol": {"ωB97M-V": -10.5, "PBE0-D3(BJ)": 0.2, "r²SCAN-D4": -30.5, "LC-ωPBE-D3(BJ)": -0.6, "ωB97M-V in C-PCM": -26.6}, "energy_without_thermal_terms_by_ωB97M-V_kJ_per_mol": -69.0, "note": "By ωB97M-V, with the thermal terms, it lies under a neighbouring minimum, and so is no barrier from that side.", "centre": "In6", "centre's_charge": 1.51, "centre's_neighbours": [{"atoms": "In6–O5", "group": "OH(Zn), which leaves", "length_ang": 2.184, "bond_order": 0.39, "charge": -1.03, "hydrogen_bonds_accepted": 0}, {"atoms": "In6–O7", "group": "OH", "length_ang": 2.136, "bond_order": 0.45, "charge": -0.94, "hydrogen_bonds_accepted": 1, "angle_from_the_leaving_atom": 84}, {"atoms": "In6–O8", "group": "OH", "length_ang": 2.148, "bond_order": 0.44, "charge": -0.97, "hydrogen_bonds_accepted": 1, "angle_from_the_leaving_atom": 171}, {"atoms": "In6–O9", "group": "OH", "length_ang": 2.125, "bond_order": 0.47, "charge": -0.96, "hydrogen_bonds_accepted": 1, "angle_from_the_leaving_atom": 87}, {"atoms": "In6–O10", "group": "OH(O)", "length_ang": 2.333, "bond_order": 0.26, "charge": -0.48, "hydrogen_bonds_accepted": 0, "angle_from_the_leaving_atom": 92}, {"atoms": "In6–O12", "group": "OH₂", "length_ang": 2.349, "bond_order": 0.23, "charge": -0.72, "hydrogen_bonds_accepted": 0, "angle_from_the_leaving_atom": 93}], "other_changing_bonds": [{"atoms": "O4–H24", "length_ang": 1.281, "bond_order": 0.37}, {"atoms": "O10–H24", "length_ang": 1.145, "bond_order": 0.48}]}, {"point": "intermediate 2", "what": "an intermediate with the bond whole, and a new group other than water on the metal", "molecules": "InZnH₁₃O₁₀ + 2 H₂O", "free_energy_at_25_C_kJ_per_mol": {"ωB97M-V": -12.8, "PBE0-D3(BJ)": -9.1, "r²SCAN-D4": -30.4, "LC-ωPBE-D3(BJ)": -7.2, "ωB97M-V in C-PCM": -25.4}, "energy_without_thermal_terms_by_ωB97M-V_kJ_per_mol": -81.4, "centre": "In6", "centre's_charge": 1.54, "centre's_neighbours": [{"atoms": "In6–O5", "group": "OH(Zn), which leaves", "length_ang": 2.149, "bond_order": 0.42, "charge": -1.02, "hydrogen_bonds_accepted": 0}, {"atoms": "In6–O7", "group": "OH", "length_ang": 2.151, "bond_order": 0.41, "charge": -0.88, "hydrogen_bonds_accepted": 2, "angle_from_the_leaving_atom": 89}, {"atoms": "In6–O8", "group": "OH₂", "length_ang": 2.29, "bond_order": 0.27, "charge": -0.74, "hydrogen_bonds_accepted": 0, "angle_from_the_leaving_atom": 90}, {"atoms": "In6–O9", "group": "OH", "length_ang": 2.117, "bond_order": 0.48, "charge": -0.97, "hydrogen_bonds_accepted": 1, "angle_from_the_leaving_atom": 173}, {"atoms": "In6–O11", "group": "O(O)", "length_ang": 2.235, "bond_order": 0.34, "charge": -0.53, "hydrogen_bonds_accepted": 2, "angle_from_the_leaving_atom": 89}, {"atoms": "In6–O14", "group": "OH₂", "length_ang": 2.312, "bond_order": 0.27, "charge": -0.74, "hydrogen_bonds_accepted": 0, "angle_from_the_leaving_atom": 88}]}, {"point": "saddle 3", "what": "Between the two ends of its descents, In6–O5 breaks.", "unstable_mode_per_cm": "93i", "that_mode_mostly_changes": ["O5–In6"], "free_energy_at_25_C_kJ_per_mol": {"ωB97M-V": 18.1, "PBE0-D3(BJ)": 26.8, "r²SCAN-D4": -0.2, "LC-ωPBE-D3(BJ)": 29.7, "ωB97M-V in C-PCM": 1.4}, "energy_without_thermal_terms_by_ωB97M-V_kJ_per_mol": -49.7, "centre": "In6", "centre's_charge": 1.52, "centre's_neighbours": [{"atoms": "In6–O5", "group": "OH(Zn), which leaves", "length_ang": 3.074, "bond_order": 0.09, "charge": -1.05, "hydrogen_bonds_accepted": 1}, {"atoms": "In6–O7", "group": "OH", "length_ang": 2.101, "bond_order": 0.49, "charge": -0.94, "hydrogen_bonds_accepted": 1, "angle_from_the_leaving_atom": 73}, {"atoms": "In6–O8", "group": "OH", "length_ang": 2.09, "bond_order": 0.55, "charge": -1.02, "hydrogen_bonds_accepted": 0, "angle_from_the_leaving_atom": 166}, {"atoms": "In6–O9", "group": "OH", "length_ang": 2.138, "bond_order": 0.45, "charge": -0.94, "hydrogen_bonds_accepted": 1, "angle_from_the_leaving_atom": 96}, {"atoms": "In6–O10", "group": "O(O)", "length_ang": 2.163, "bond_order": 0.43, "charge": -0.58, "hydrogen_bonds_accepted": 1, "angle_from_the_leaving_atom": 64}, {"atoms": "In6–O14", "group": "OH₂", "length_ang": 2.384, "bond_order": 0.23, "charge": -0.74, "hydrogen_bonds_accepted": 0, "angle_from_the_leaving_atom": 78}]}, {"point": "the products' complex", "molecules": "InH₉O₇ + ZnH₆O₄ + H₂O", "free_energy_at_25_C_kJ_per_mol": {"ωB97M-V": -0.1, "PBE0-D3(BJ)": 3.4, "r²SCAN-D4": -20.5, "LC-ωPBE-D3(BJ)": 6.2, "ωB97M-V in C-PCM": -14.5}, "energy_without_thermal_terms_by_ωB97M-V_kJ_per_mol": -69.0, "centre": "In6", "centre's_charge": 1.55, "centre's_neighbours": [{"atoms": "In6–O5", "group": "OH(Zn), which leaves", "length_ang": 3.812, "bond_order": 0, "charge": -1.0, "hydrogen_bonds_accepted": 2}, {"atoms": "In6–O4", "group": "OH", "length_ang": 2.103, "bond_order": 0.5, "charge": -0.95, "hydrogen_bonds_accepted": 1}, {"atoms": "In6–O7", "group": "OH₂", "length_ang": 2.273, "bond_order": 0.28, "charge": -0.76, "hydrogen_bonds_accepted": 0}, {"atoms": "In6–O9", "group": "OH₂", "length_ang": 2.307, "bond_order": 0.26, "charge": -0.74, "hydrogen_bonds_accepted": 0}, {"atoms": "In6–O11", "group": "O(O)", "length_ang": 2.171, "bond_order": 0.41, "charge": -0.56, "hydrogen_bonds_accepted": 1}, {"atoms": "In6–O12", "group": "OH₂", "length_ang": 2.332, "bond_order": 0.24, "charge": -0.74, "hydrogen_bonds_accepted": 0}, {"atoms": "In6–O13", "group": "OH", "length_ang": 2.116, "bond_order": 0.47, "charge": -0.93, "hydrogen_bonds_accepted": 1}]}], "barrier": {"at_25_C_kJ_per_mol": {"ωB97M-V": 30.9, "PBE0-D3(BJ)": 35.9, "r²SCAN-D4": 30.2, "LC-ωPBE-D3(BJ)": 37.0, "ωB97M-V in C-PCM": 27.7}, "range_over_the_methods_kJ_per_mol": 9.3, "that_range_as_percent_of_ωB97M-V's_barrier": 30, "by_ωB97M-V_it_runs": "from intermediate 2 to saddle 3", "its_parts_by_ωB97M-V_kJ_per_mol": {"energy_in_a_vacuum": 46.4, "the_continuum": -14.7, "zero_point_energy": -2.1, "thermal_enthalpy": -0.7, "minus_T_times_entropy": 2.0}, "the_same_rise_by_the_structures'_B3LYP-D4_kJ_per_mol": 36.7}, "rates": [{"celsius": 25, "barrier_by_ωB97M-V_kJ_per_mol": 30.9, "log10_of_the_rate_per_second_with_1_mol_per_L_of_etchant": {"ωB97M-V": 7.4, "PBE0-D3(BJ)": 6.5, "r²SCAN-D4": 7.5, "LC-ωPBE-D3(BJ)": 6.3, "ωB97M-V in C-PCM": 7.9}}, {"celsius": 80, "barrier_by_ωB97M-V_kJ_per_mol": 30.9, "log10_of_the_rate_per_second_with_1_mol_per_L_of_etchant": {"ωB97M-V": 8.3, "PBE0-D3(BJ)": 7.2, "r²SCAN-D4": 8.4, "LC-ωPBE-D3(BJ)": 6.8, "ωB97M-V in C-PCM": 8.7}}], "other_minima": [{"point": "intermediate 3", "what": "an intermediate with the bond whole, and a new group other than water on the metal", "molecules": "InZnH₁₃O₁₀ + 2 H₂O", "free_energy_at_25_C_kJ_per_mol": {"ωB97M-V": 13.7, "PBE0-D3(BJ)": 12.5, "r²SCAN-D4": -8.9, "LC-ωPBE-D3(BJ)": 17.2, "ωB97M-V in C-PCM": 7.4}, "energy_without_thermal_terms_by_ωB97M-V_kJ_per_mol": -49.7, "centre": "In6", "centre's_charge": 1.54, "centre's_neighbours": [{"atoms": "In6–O5", "group": "OH₂(Zn), which leaves", "length_ang": 2.437, "bond_order": 0.2, "charge": -0.8, "hydrogen_bonds_accepted": 0}, {"atoms": "In6–O7", "group": "OH", "length_ang": 2.161, "bond_order": 0.4, "charge": -0.89, "hydrogen_bonds_accepted": 2, "angle_from_the_leaving_atom": 87}, {"atoms": "In6–O8", "group": "OH", "length_ang": 2.114, "bond_order": 0.49, "charge": -0.95, "hydrogen_bonds_accepted": 1, "angle_from_the_leaving_atom": 88}, {"atoms": "In6–O9", "group": "OH", "length_ang": 2.124, "bond_order": 0.46, "charge": -0.92, "hydrogen_bonds_accepted": 1, "angle_from_the_leaving_atom": 89}, {"atoms": "In6–O10", "group": "O(O)", "length_ang": 2.193, "bond_order": 0.4, "charge": -0.58, "hydrogen_bonds_accepted": 1, "angle_from_the_leaving_atom": 89}, {"atoms": "In6–O13", "group": "OH₂", "length_ang": 2.332, "bond_order": 0.24, "charge": -0.71, "hydrogen_bonds_accepted": 0, "angle_from_the_leaving_atom": 177}]}], "ways_into_side_wells": [{"from": "intermediate 1", "to": "intermediate 3", "point": "saddle 4", "what": "Between the two ends of its descents, H17 moves from O12 to O5 and H24 moves from O10 to O12.", "unstable_mode_per_cm": "965i", "that_mode_mostly_changes": ["O5–H17", "O12–H17", "O10–H24", "O12–H24"], "free_energy_at_25_C_kJ_per_mol": {"ωB97M-V": 21.5, "PBE0-D3(BJ)": 15.3, "r²SCAN-D4": -10.4, "LC-ωPBE-D3(BJ)": 20.9, "ωB97M-V in C-PCM": 13.5}, "energy_without_thermal_terms_by_ωB97M-V_kJ_per_mol": -30.1, "centre": "In6", "centre's_charge": 1.53, "centre's_neighbours": [{"atoms": "In6–O5", "group": "OH(Zn), which leaves", "length_ang": 2.316, "bond_order": 0.27, "charge": -0.9, "hydrogen_bonds_accepted": 1}, {"atoms": "In6–O7", "group": "OH", "length_ang": 2.111, "bond_order": 0.49, "charge": -0.95, "hydrogen_bonds_accepted": 1, "angle_from_the_leaving_atom": 90}, {"atoms": "In6–O8", "group": "OH", "length_ang": 2.133, "bond_order": 0.45, "charge": -0.93, "hydrogen_bonds_accepted": 1, "angle_from_the_leaving_atom": 93}, {"atoms": "In6–O9", "group": "OH", "length_ang": 2.151, "bond_order": 0.41, "charge": -0.89, "hydrogen_bonds_accepted": 2, "angle_from_the_leaving_atom": 90}, {"atoms": "In6–O10", "group": "O(O)", "length_ang": 2.273, "bond_order": 0.32, "charge": -0.53, "hydrogen_bonds_accepted": 1, "angle_from_the_leaving_atom": 87}, {"atoms": "In6–O13", "group": "OH₂", "length_ang": 2.341, "bond_order": 0.24, "charge": -0.71, "hydrogen_bonds_accepted": 0, "angle_from_the_leaving_atom": 173}], "other_changing_bonds": [{"atoms": "O5–H17", "length_ang": 1.235, "bond_order": 0.4}, {"atoms": "O10–H24", "length_ang": 1.319, "bond_order": 0.32}, {"atoms": "O12–H17", "length_ang": 1.189, "bond_order": 0.44}, {"atoms": "O12–H24", "length_ang": 1.124, "bond_order": 0.52}], "other_imaginary_modes_counted_as_real_per_cm": ["64i"]}, {"from": "intermediate 2", "to": "intermediate 3", "point": "saddle 5", "what": "Between the two ends of its descents, H29 moves from O13 to O5.", "unstable_mode_per_cm": "546i", "that_mode_mostly_changes": ["O5–H29", "O13–H29"], "free_energy_at_25_C_kJ_per_mol": {"ωB97M-V": 26.7, "PBE0-D3(BJ)": 13.8, "r²SCAN-D4": -1.5, "LC-ωPBE-D3(BJ)": 24.0, "ωB97M-V in C-PCM": 23.5}, "energy_without_thermal_terms_by_ωB97M-V_kJ_per_mol": -34.5, "centre": "In6", "centre's_charge": 1.56, "centre's_neighbours": [{"atoms": "In6–O5", "group": "OH₂(Zn), which leaves", "length_ang": 2.328, "bond_order": 0.25, "charge": -0.86, "hydrogen_bonds_accepted": 0}, {"atoms": "In6–O7", "group": "OH", "length_ang": 2.104, "bond_order": 0.49, "charge": -0.92, "hydrogen_bonds_accepted": 1, "angle_from_the_leaving_atom": 84}, {"atoms": "In6–O8", "group": "OH", "length_ang": 2.065, "bond_order": 0.59, "charge": -1.0, "hydrogen_bonds_accepted": 0, "angle_from_the_leaving_atom": 86}, {"atoms": "In6–O9", "group": "OH", "length_ang": 2.134, "bond_order": 0.47, "charge": -0.97, "hydrogen_bonds_accepted": 1, "angle_from_the_leaving_atom": 164}, {"atoms": "In6–O11", "group": "O(O)", "length_ang": 2.188, "bond_order": 0.37, "charge": -0.52, "hydrogen_bonds_accepted": 2, "angle_from_the_leaving_atom": 81}], "other_changing_bonds": [{"atoms": "O5–H29", "length_ang": 1.208, "bond_order": 0.42}, {"atoms": "O13–H29", "length_ang": 1.211, "bond_order": 0.42}]}], "net_reaction": {"about": "That bond's reaction with the neutral reagent, between separate molecules in the continuum with no explicit water, each at 1 mol/L but for water, which is pure. The form of [OH][Zn](<-[OH2])(<-[OH2])[O][In]([OH])([OH])<-[OH2] that is used has OH(In) and OH(In)(Zn) in place of the named form's O(In)(Zn) and OH₂(In), since none was found that is clearly lower by ωB97M-V. Against eight measured equilibria, ωB97M-V's net reactions are 28 kJ/mol (109%) too favourable for the four in which HF replaces a borate's OH, and 6 (47%) off on average for the rest.", "smiles": "OO + [OH][Zn](<-[OH2])(<-[OH2])[O][In]([OH])([OH])<-[OH2] >> O[O][In]([OH])([OH])<-[OH2] + [OH][Zn]([OH])(<-[OH2])<-[OH2]", "free_energy_at_25_C_kJ_per_mol": {"ωB97M-V": 71.1, "PBE0-D3(BJ)": 77.2, "r²SCAN-D4": 73.7, "LC-ωPBE-D3(BJ)": 77.2, "CCSD(T)": 68.5, "ωB97M-V in C-PCM": 92.7}, "energy_without_thermal_terms_by_ωB97M-V_kJ_per_mol": 94.7}, "other_saddles_or_held_points": {"about": "These are the structures' own B3LYP-D4 energies, with no thermal terms, above the reactants' complex. None is on the paths above.", "list": [{"between": ["the reactants' complex", "intermediate 2"], "is_a_saddle": true, "energy_kJ_per_mol": 19.6, "changing_bonds_ang": ["O–H 1.51", "In–O 3.07", "O–H 1.04"]}, {"between": ["the products' complex", "intermediate 3"], "is_a_saddle": true, "energy_kJ_per_mol": 34.7, "changing_bonds_ang": ["O–In 3.19"]}, {"between": ["the products' complex", "intermediate 1"], "is_a_saddle": true, "energy_kJ_per_mol": 55.1, "changing_bonds_ang": ["O–In 3.00"]}]}, "starts_in_the_search": 10345, "series": ["In(OH)₂(H₂O) bound to a metal through O, in which what changes is the group that leaves", "In(OH)₂(H₂O)–OZn(OH)(H₂O)₂ with each etchant"], "structures_ang": {"the separate cluster": ["O -0.963 1.696 3.061", "Zn -0.475 0.694 1.532", "O 1.407 -0.132 1.733", "O -1.546 -1.022 1.121", "O -0.326 1.356 -0.344", "In 0.447 -0.054 -1.745", "O 0.834 0.687 -3.608", "O 2.078 -0.802 -0.687", "O -1.106 -1.399 -1.400", "H -1.782 2.187 2.902", "H 1.758 -0.433 0.825", "H 1.451 -0.904 2.319", "H 0.118 2.216 -0.406", "H -2.498 -0.946 1.291", "H -0.008 0.839 -4.066", "H 2.913 -0.426 -1.006", "H -1.442 -1.255 0.132", "H -0.860 -2.301 -1.656"], "the reactants' complex": ["O -2.262 2.348 -0.454", "Zn -0.320 2.628 -1.026", "O -0.459 1.417 -2.691", "O -0.847 -3.042 3.175", "O 0.705 1.346 0.114", "In -0.211 -0.637 0.449", "O 0.135 -0.865 -1.664", "O 1.952 -1.490 0.744", "O -2.262 -0.095 0.172", "O 2.759 0.863 -1.546", "O 2.704 -0.576 -1.687", "O 0.339 4.394 -1.231", "O -0.746 -2.892 0.511", "O -0.284 -0.549 2.563", "H -2.521 2.887 0.309", "H 0.194 1.630 -3.376", "H -0.325 4.960 -1.649", "H -0.082 -3.484 3.575", "H -2.331 1.348 -0.152", "H -0.279 -1.661 -2.029", "H 2.467 -1.205 -0.054", "H -2.755 -0.249 0.991", "H -0.245 0.466 -2.380", "H 2.058 1.057 -0.855", "H 1.715 -0.753 -1.852", "H -0.582 -2.073 3.076", "H 0.972 1.745 0.956", "H -0.831 -3.135 1.476", "H -1.616 -3.063 0.115", "H 0.563 -0.236 2.914", "H 2.395 -1.086 1.507"], "saddle 1": ["O 1.057 1.976 -0.045", "Zn 0.056 1.183 1.569", "O 1.452 1.115 3.043", "O -1.695 1.898 1.883", "O -0.181 -0.688 0.980", "In -0.823 -0.918 -1.095", "O 1.033 -1.769 -1.579", "O -2.442 -2.129 -0.561", "O -0.642 1.059 -1.771", "O -3.066 0.797 -0.033", "O -3.854 -0.244 0.594", "O 3.349 -0.393 2.036", "O -1.630 -1.371 -3.289", "O 2.801 -0.071 -0.600", "H 1.812 1.363 -0.233", "H 1.825 1.973 3.301", "H 2.223 0.549 2.722", "H 0.635 -1.192 1.114", "H -1.727 2.863 1.823", "H 1.106 -1.913 -2.534", "H -2.144 -2.746 0.126", "H 0.399 1.745 -0.788", "H -1.502 1.493 -1.667", "H -2.567 1.228 0.746", "H -3.393 -1.061 0.220", "H 3.247 -1.325 2.282", "H 3.564 0.001 -1.192", "H -1.730 -0.555 -3.807", "H -2.512 -1.777 -3.275", "H 3.179 -0.355 1.058", "H 2.170 -0.736 -1.027"], "intermediate 1": ["O -1.047 -2.700 0.306", "Zn -1.613 -0.853 -0.659", "O -2.188 0.873 -1.842", "O -2.348 -0.102 1.015", "O 0.310 -0.474 -1.054", "In 1.503 0.170 0.649", "O 1.052 -1.758 1.438", "O 2.314 0.764 2.546", "O 1.958 1.919 -0.462", "O -0.378 1.260 1.619", "O -0.184 1.237 3.058", "O 3.483 -0.764 -0.171", "O -0.316 2.766 -1.508", "O -2.829 -1.973 -1.935", "H -0.755 -3.380 -0.319", "H -1.509 1.597 -1.717", "H -3.032 1.252 -1.552", "H 0.391 0.196 -1.749", "H -2.483 -0.808 1.664", "H 1.036 -1.736 2.406", "H 2.792 1.602 2.450", "H -0.202 -2.397 0.805", "H 2.341 2.590 0.123", "H -1.259 0.661 1.446", "H 0.821 1.094 3.078", "H 3.441 -1.732 -0.243", "H -2.918 -1.619 -2.836", "H -0.089 3.203 -2.342", "H 0.563 2.465 -1.113", "H 3.722 -0.449 -1.059", "H -2.578 -2.905 -2.040"], "saddle 2": ["O -1.100 -2.648 0.427", "Zn -1.627 -0.826 -0.573", "O -2.184 0.859 -1.825", "O -2.184 -0.001 1.153", "O 0.286 -0.545 -1.062", "In 1.592 0.074 0.576", "O 1.129 -1.846 1.390", "O 2.600 0.609 2.395", "O 2.043 1.792 -0.589", "O -0.141 1.194 1.663", "O 0.138 1.133 3.090", "O 3.473 -0.944 -0.397", "O -0.248 2.696 -1.549", "O -2.964 -1.940 -1.724", "H -0.900 -3.368 -0.190", "H -1.484 1.567 -1.728", "H -3.019 1.274 -1.561", "H 0.364 0.112 -1.769", "H -2.878 0.661 1.024", "H -0.200 -2.396 0.860", "H 3.093 1.433 2.268", "H 1.178 -1.826 2.357", "H 2.475 2.461 -0.038", "H -1.130 0.638 1.501", "H 1.136 0.974 3.052", "H 3.384 -1.909 -0.465", "H -3.402 -2.675 -1.263", "H -0.039 3.142 -2.383", "H 0.639 2.371 -1.189", "H 3.647 -0.637 -1.302", "H -3.675 -1.431 -2.148"], "intermediate 2": ["O 3.536 2.788 0.315", "Zn 2.324 1.381 -0.076", "O 2.866 -0.369 0.873", "O 2.359 0.559 -1.960", "O 0.358 1.461 0.159", "In -0.843 -0.308 -0.054", "O 0.132 -0.676 -1.936", "O -2.460 0.926 -1.106", "O -1.900 -2.142 -0.040", "O 0.368 -2.812 1.163", "O 0.565 -1.375 1.315", "O -1.406 0.762 -3.549", "O -0.458 -0.652 3.640", "O -2.050 0.408 1.784", "H 3.100 3.648 0.225", "H 3.311 -0.232 1.724", "H -0.776 0.142 -3.077", "H 2.342 1.214 -2.674", "H 1.479 0.026 -2.031", "H 0.191 -1.625 -2.121", "H -2.241 0.935 -2.082", "H -0.543 -2.825 0.750", "H -2.644 -2.089 0.579", "H -3.340 0.524 -1.031", "H 2.001 -0.880 1.077", "H -1.879 0.213 -4.192", "H -1.565 0.093 2.599", "H -0.829 -1.420 4.098", "H 0.098 1.969 0.942", "H -2.106 1.374 1.856", "H 0.009 -1.017 2.830"], "saddle 3": ["O 0.990 1.921 -0.582", "Zn 0.364 1.267 1.252", "O 2.458 0.860 1.749", "O -1.648 1.896 0.853", "O -0.255 -0.558 1.451", "In -1.056 -1.080 -1.471", "O 0.930 -1.732 -1.257", "O -1.862 -1.822 -3.251", "O -0.746 0.924 -2.148", "O -2.611 -0.310 -0.180", "O -2.692 -1.065 1.068", "O 0.415 2.658 2.798", "O 2.899 -0.096 -0.722", "O -1.759 -3.081 -0.380", "H 1.809 1.429 -0.807", "H 2.802 0.399 0.941", "H 2.545 0.224 2.476", "H 0.430 -1.206 1.659", "H -2.083 1.111 0.387", "H 1.129 -2.357 -1.971", "H -2.143 -2.739 -3.121", "H 0.293 1.568 -1.262", "H -0.412 0.902 -3.057", "H -1.707 2.640 0.234", "H -1.737 -0.924 1.415", "H 1.269 3.099 2.942", "H -1.014 -3.535 0.045", "H 3.707 -0.363 -1.184", "H 2.181 -0.767 -0.969", "H -0.246 3.368 2.736", "H -2.249 -2.630 0.355"], "the products' complex": ["O 4.493 -1.921 -1.553", "Zn 2.893 -1.095 -0.927", "O 2.322 -1.679 0.986", "O -2.952 0.855 -0.721", "O 2.500 0.818 -0.850", "In -1.135 0.264 0.155", "O 0.076 1.153 -1.551", "O -4.566 0.914 1.361", "O -2.299 -0.317 2.060", "O 1.379 1.356 1.462", "O 0.585 0.136 1.473", "O -1.007 2.431 1.006", "O -0.855 -1.728 -0.499", "O 1.279 -1.936 -1.880", "H 5.260 -1.360 -1.371", "H 3.033 -1.610 1.641", "H 0.400 -1.877 -1.338", "H -1.630 -2.026 -0.999", "H -3.207 0.215 -1.402", "H 1.081 1.049 -1.357", "H -4.078 0.910 0.480", "H 1.906 1.252 0.607", "H -1.889 0.029 2.869", "H -1.111 3.118 0.329", "H 1.614 -0.990 1.255", "H -0.045 2.418 1.240", "H -0.091 0.671 -2.376", "H -3.204 0.100 1.998", "H 3.175 1.385 -1.250", "H 1.411 -2.873 -2.087", "H -5.335 0.338 1.239"], "intermediate 3": ["O -2.843 0.763 -0.677", "Zn -1.250 1.560 -1.620", "O -0.739 0.004 -2.805", "O -1.458 3.318 -2.279", "O 0.162 1.194 -0.153", "In 0.134 -1.038 0.823", "O 0.000 -1.791 -1.197", "O 0.469 -0.149 2.712", "O -1.981 -0.921 0.983", "O 2.288 -1.203 0.451", "O 2.546 -2.197 -0.592", "O 2.672 1.040 -0.837", "O 0.153 -3.213 1.663", "O 0.026 2.377 2.181", "H -3.408 1.411 -0.229", "H -0.020 0.192 -3.427", "H 1.119 1.292 -0.465", "H -0.645 3.620 -2.709", "H -2.528 0.077 0.051", "H -0.586 -2.561 -1.247", "H 1.381 -0.307 2.999", "H -2.231 -0.675 1.886", "H -0.414 -0.772 -2.189", "H 2.658 0.173 -0.318", "H 1.669 -2.209 -1.063", "H 3.276 1.626 -0.357", "H 0.063 1.786 0.657", "H 0.844 -3.760 1.252", "H -0.679 -3.690 1.503", "H 0.190 1.441 2.526", "H -0.866 2.614 2.478"], "saddle 4": ["O -2.800 0.805 -0.799", "Zn -1.095 1.530 -1.651", "O -0.534 -0.037 -2.835", "O -1.361 3.240 -2.424", "O 0.262 1.132 -0.221", "In 0.104 -0.946 0.789", "O 0.635 -0.082 2.641", "O -2.021 -0.847 0.952", "O -0.015 -1.872 -1.148", "O 2.321 -1.177 0.346", "O 2.531 -2.223 -0.645", "O 2.572 0.909 -0.868", "O 0.207 -3.085 1.736", "O 0.157 2.464 2.148", "H -3.361 1.486 -0.399", "H -0.350 -0.839 -2.213", "H 1.439 1.142 -0.595", "H -0.539 3.573 -2.809", "H -2.538 0.142 -0.037", "H 0.088 -0.458 3.346", "H -2.268 -0.559 1.844", "H -0.644 -2.608 -1.153", "H -1.207 -0.320 -3.472", "H 2.597 -0.065 -0.307", "H 1.618 -2.282 -1.047", "H 3.144 1.541 -0.405", "H 0.205 1.774 0.534", "H -0.301 -3.743 1.232", "H -0.155 -3.118 2.637", "H 0.945 2.989 2.356", "H 0.362 1.533 2.468"], "saddle 5": ["O 2.433 2.549 0.277", "Zn 1.591 1.109 -0.637", "O 2.084 -0.768 -0.035", "O 1.561 0.863 -2.637", "O -0.430 1.029 -0.287", "In -1.535 -0.808 -1.194", "O -0.748 -0.090 -3.009", "O -3.260 -0.008 -0.387", "O -2.099 -2.777 -1.789", "O -0.195 -3.282 -0.079", "O -0.207 -1.853 0.197", "O -0.877 -1.370 2.711", "O -0.729 1.202 2.107", "O 1.612 2.236 2.756", "H 3.395 2.526 0.173", "H 2.540 -0.794 0.820", "H -0.853 1.812 -0.675", "H 1.666 1.681 -3.147", "H 0.625 0.473 -2.875", "H -0.797 -0.778 -3.690", "H -4.006 -0.587 -0.603", "H -0.912 -3.340 -0.784", "H -1.870 -2.914 -2.721", "H -0.671 -1.641 1.769", "H 1.209 -1.292 0.084", "H -1.791 -1.652 2.868", "H 1.540 3.107 3.174", "H 0.141 1.585 2.438", "H -0.610 1.119 0.905", "H 1.985 2.406 1.833", "H -0.795 0.257 2.440"]}, "run_times": ["search by a learned potential (OrbMol-v2) plus a model of solvation (31 atoms): 811 s on 32 vCPUs (Intel Xeon).", "convergence of saddles, with the descents to their ends, by B3LYP-D4 in C-PCM water, in PySCF, 16 runs (31 atoms): 436 to 1,610 s each on 16 vCPUs (AMD EPYC, Intel Xeon).", "relaxation of the lowest candidates by B3LYP-D4 in C-PCM water, in PySCF, 11 runs (31 atoms): 235 to 980 s each on 16 vCPUs (AMD EPYC, Intel Xeon).", "search by a learned potential (OrbMol-v2) plus a model of solvation, 9 runs (11 to 31 atoms): 84 to 2,452 s each on 16 vCPUs (AMD EPYC, Intel Xeon).", "vibrations by B3LYP-D4 in C-PCM water, in PySCF, 12 runs (31 atoms): 1,057 to 1,615 s each on 32 vCPUs (AMD EPYC, Intel Xeon).", "def2-TZVPD single points in PySCF, in four functionals in SMD water, and in ωB97M-V also in C-PCM and a vacuum, 23 runs (31 atoms): 853 to 1,906 s each on 8 vCPUs (AMD EPYC, Intel Xeon).", "relaxation of the lowest candidates by B3LYP-D4 in C-PCM water, in PySCF (18 atoms): 431 s on 8 vCPUs (AMD EPYC).", "vibrations by B3LYP-D4 in C-PCM water, in PySCF (18 atoms): 409 s on 16 vCPUs (AMD EPYC).", "relaxation of the lowest candidates by B3LYP-D4 in C-PCM water, in PySCF, 4 runs (4 to 13 atoms): 19 to 191 s each on 4 vCPUs (AMD EPYC, Intel Xeon).", "vibrations by B3LYP-D4 in C-PCM water, in PySCF, 4 runs (4 to 13 atoms): 13 to 200 s each on 4 vCPUs (AMD EPYC, Intel Xeon).", "search by a learned potential (OrbMol-v2) plus a model of solvation (4 atoms): 60 s on 4 vCPUs (AMD EPYC).", "def2-TZVPD single points in PySCF, in four functionals in SMD water, and in ωB97M-V also in C-PCM and a vacuum, 5 runs (4 to 18 atoms): 22 to 536 s each on 4 vCPUs (AMD EPYC, Intel Xeon)."]}